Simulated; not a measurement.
{"formula": "Ag2CdSiSe2S2", "space_group": "C2", "property": "point defect", "of": {"defect": "Ni on Cd's site"}, "method": {"name": "r²SCAN supercell at one k-point, searched from several starting structures in PBEsol, corrected for its size, and set against HSE06's band edges", "program": "VASP 6.6.1, with our DFT code for the band edges and the permittivity, and pydefect 0.10.1 for the correction", "known_error": "Twenty-nine levels of Ti to Cu, nearly all in tetrahedral semiconductors, were 0.2 eV from measured ones on average, but both in gaps of over 3.5 eV were 0.8 too high; formation energies were 0.5 eV off for Schottky and Frenkel pairs, nearly all in halides, and a like calculation of neutral oxygen vacancies was 0.8 eV off."}, "notes": ["Charges from +2 to −2 were calculated, in a supercell of 48 atoms whose images lie 10.8 Å apart. There, at one mean-value k-point, away from Γ, VASP relaxed 24 defect structures with PBEsol, and then, with r²SCAN, the best at each charge that the defect held. A relaxation stops, often at its first step in the second functional, once it is predicted to gain under 4 meV more in the first or 8 meV in the second, and that gain is counted. One that runs out of steps may have up to 50 meV left. The size correction (after Kumagai and Oba) uses a static permittivity of 8.7 to 10.2 by axis.", "Where Ni has a partly filled d or f shell, its levels are less sure, since r²SCAN misplaces such a shell.", "The remaining notes are on the crystal's structure and ground state.", "r²SCAN puts Cu's and Ag's filled d levels too high, so such a compound's gap is typically 0.6 to 1.1 eV too narrow, and can close."], "caution": "Some of these results are doubtful; see the notes after them.", "values": {"host_band_gap_eV": 1.72, "stable_charges": [0, -1], "transition_levels": [{"charges": "0/-1", "above_valence_band_eV": 1.23, "below_conduction_band_eV": 0.48}], "formation_energy_with_fermi_level_at_valence_band_top_eV": {"+2": 0.94, "+1": 0.79, "0": 0.57, "-1": 1.8, "-2": 4.45}, "formation_energy_with_fermi_level_in_mid_gap_eV": 0.57, "growth_for_these_energies": {"favours_the_defect": "most", "chemical_potentials_from_elements_at_0_K_eV": {"Ni": -0.38, "Cd": -1.08}, "in_equilibrium_with": ["the phases into which the crystal would decompose, in its place", "solid CdSe from the Materials Project", "solid SiS₂ from the Materials Project", "solid Ag₈SiSe₆ from Alexandria", "solid Ag₂CdSiS₄ (structure by analogy)", "solid Ni₂SiS₄ (structure by analogy)"]}, "unpaired_electrons": {"0": 2, "-1": 1}, "capture_of_a_carrier": {"charge_before": -1, "captures": "hole", "zero_phonon_line_eV": 1.23, "relaxation_energy_eV": 0.33, "mean_phonon_energy_meV": 20, "huang_rhys_factor": 16.4, "classical_barrier_to_nonradiative_capture_eV": 0.61, "emission_peak_if_radiative_eV": 0.9, "emission_width_at_300_K_eV": 0.32}}, "structure": {"cell": {"a": 13.061, "b": 5.675, "c": 5.685, "beta": 115.06}, "sites": [["Ag", "4c", 0.2498, 0, 0.2875], ["Cd", "2a", 0, 0.5184, 0], ["Si", "2b", 0, 0.0255, 0.5], ["Se", "4c", 0.1207, 0.7959, 0.8344], ["S", "4c", 0.1065, 0.2337, 0.3819]], "relaxed_in": "r²SCAN", "starting_structure": "a calculated one from the Open Quantum Materials Database"}, "ground_state": {"method": "r²SCAN", "program": "our DFT code", "energy_above_hull_meV_per_atom": 33, "magnetic_order": "none"}, "notes_on_the_results": {"notes": ["Aligned by the mean electrostatic potential, HSE06's valence-band top lies 0.44 eV below r²SCAN's, and its conduction-band bottom 0.20 eV above r²SCAN's, whose gap is 1.08 eV with the supercell's settings. Unless it is said below, a deep level stays put while those edges move, so its depth changes by that edge's shift.", "No positive state was found to be stable in the gap (though the crossing (+1/0) lies only 0.22 eV inside the valence band).", "At a charge of 0, with two unpaired electrons and 77% of the atoms' spin on one Ni, it has 2 S at 2.30 to 2.36 Å and 2 Se at 2.43 to 2.50 Å, where Cd had 2 S at 2.59 Å and 2 Se at 2.67 Å. At a charge of −1, with one unpaired electron and 88% of the atoms' spin on one Ni, it has 2 S at 2.29 Å and 2 Se at 2.46 Å, where Cd had 2 S at 2.59 Å and 2 Se at 2.67 Å.", "These energies put the crystal 33 meV per atom above its competing phases of other formulas, so it is taken as level with them, which narrows the chemical potentials' range or fixes them.", "At a charge of −1 the defect can capture a hole from the valence-band top, which frees 1.23 eV. The atoms then move, by 2.7 amu^½ Å in mass-weighted distance, and give 0.33 eV to phonons, so the emission peaks at 0.90 eV. Of that relaxation, 0.08 eV is the correction for the cell's size, mostly for the ions' polarisation beyond it. The motion and its forces are only those within the cell. By the forces that set off that motion, the phonons' mean energy is 20 meV, and so the Huang–Rhys factor is 16. That makes the band 0.19 eV wide at half its height in the cold, and 0.32 eV at 300 K. The two states' parabolas cross 0.61 eV up, which is the classical barrier to capture without light. Any error in HSE06's gap passes into these energies. Stiff modes rule the phonons' mean energy, so the Huang–Rhys factor is a lower bound. This isn't the light of a transition within Ni's own d or f shells, which wasn't calculated. In our tests in GaN, this method's emission peaks were 0.15 to 0.9 eV too low.", "At a charge of +2 and +1, where it isn't stable, the last carriers may be the band's own, which only so small a cell holds near the defect. An electron that might trap itself beside it wasn't sought. Only the nearest neighbours are listed, so longer bonds may be left out."]}, "run_times": {"this_property": ["Our DFT code, r²SCAN single point (8 atoms, 48 k-points): 9 s on 4 vCPUs (Intel Xeon 6975P-C).", "Our DFT code, HSE06 single point with band energies (8 atoms, 75 k-points, bands at 2 k-points): 75 s on 16 vCPUs (AMD EPYC).", "Our DFT code, r²SCAN single point with band energies (8 atoms, 5×5×5 k-mesh, bands at 4 k-points): 21 s on 4 vCPUs (AMD EPYC).", "Our DFT code, r²SCAN DFPT Γ-point phonons, permittivity and Born charges with their ground state (8 atoms, 128 k-points, further k-points of its own for the field's response): 4.7 min on 16 vCPUs (Intel Xeon).", "pydefect, finite-size charge corrections, 24 runs: 2 to 3 s each on 4 vCPUs (AMD EPYC), summing to 70 s.", "Its runs, timed or not, include those on the perfect crystal, and any on an element, but not those behind its hull of competing phases."]}}